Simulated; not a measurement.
{"formula": "Ba6AuN3", "space_group": "P2_1/m", "property": "plasma frequency and Fermi velocity", "method": {"name": "r²SCAN+rVV10", "program": "The DFT code and BoltzTraP2 26.3.1", "known_error": "In our tests on 28 metals, its plasma frequencies missed the measured ones by 13% in the median and were mostly too high, most of all in the magnets Fe and FeSn, at 1.7 and 2.6 times the measured."}, "notes": ["BoltzTraP2 interpolated the bands from 248 irreducible k-points. The sums over the Fermi surface are at 300 K, without spin–orbit coupling. The plasma frequency is Drude's, unscreened. All electrons are taken to have one mean free path λ, which isn't calculated. Correlations that make electrons heavier are left out.", "These are the figures of the magnetic order that is given, and can change much with that order."], "caution": "The crystal's structure or ground state is in some doubt; see the notes after the results.", "structure": {"cell": {"a": 11.379, "b": 3.948, "c": 14.644, "beta": 107.24}, "sites": [["Ba", "2e", 0.0128, 0.25, 0.2796], ["Ba", "2e", 0.1449, 0.25, 0.5501], ["Ba", "2e", 0.4717, 0.25, 0.2277], ["Ba", "2e", 0.6327, 0.25, 0.0727], ["Ba", "2e", 0.697, 0.25, 0.6168], ["Ba", "2e", 0.8152, 0.25, 0.8875], ["Au", "2e", 0.1172, 0.25, 0.9128], ["N", "2e", 0.2381, 0.25, 0.2518], ["N", "2e", 0.5381, 0.25, 0.8915], ["N", "2e", 0.9183, 0.25, 0.5805]], "relaxed_in": "r²SCAN+rVV10", "starting_structure": "a calculated one from the Alexandria database"}, "values": {"plasma_frequency_eV": 1.23, "rms_fermi_velocity_1e5_m_per_s": 2.35, "resistivity_times_mean_free_path_1e-16_ohm_m2": 83.2, "lowest_plasma_frequency_eV": 0.58, "highest_plasma_frequency_eV": 1.86, "resistivity_times_mean_free_path_along_best_axis_1e-16_ohm_m2": 39.0, "resistivity_times_mean_free_path_along_worst_axis_1e-16_ohm_m2": 300, "spin_polarisation_of_current_percent": 14}, "ground_state": {"method": "r²SCAN+rVV10", "program": "dft", "energy_above_hull_meV_per_atom": 39, "magnetic_order": "ferromagnetic", "kind_of_order_is_decided_in_this_method": false}, "notes_on_the_results": {"notes": ["The plasma frequency is 1.86 eV along b, 0.85 at 19° from [10−1] and 0.58 at 4° from [101], with a root mean square of 1.23.", "The resistivity times λ is 39.0 × 10⁻¹⁶ Ω m² along b, 141 at 19° from a and 300 at 19° from the normal to the ab plane, with a harmonic mean of 83.2.", "The mean plasma frequency is 0.93 eV for the majority spin and 0.81 eV for the minority spin, which add in squares. In these sums the two spins have 0.13 and 0.20 states per eV and atom, with root-mean-square velocities of 2.80 and 1.99 × 10⁵ m/s. With one relaxation time, the current's spin polarisation is 14%, in favour of the majority spin.", "The remaining notes are on the crystal's structure and ground state.", "The magnetic order is undecided, since no order with opposed spins was tried. DFT often gives a metal weak moments that the real one lacks, so this one's may not be real."]}, "run_times": {"this_property": ["r²SCAN+rVV10 single point with band energies, 5 runs (20 atoms, 160 k-points, spin-polarised): from 78 s (bands at 39 k-points) to 4.6 min (bands at 104 k-points) on 16 vCPUs, summing to 13 min.", "BoltzTraP2, band interpolation and Boltzmann transport, 3 runs (20 atoms, 12 bands): from 2 s (248 irreducible k-points) to 3 s (104 irreducible k-points) on 4 vCPUs (Intel Xeon), summing to 8 s.", "Together these used 3.6 vCPU-hours."]}}